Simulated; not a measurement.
{"formula": "Y3Co2", "space_group": "Pnnm", "property": "surface energy and work function", "of": {"face": "(1 0 0)", "termination": "Y, with Co at 1.49 Å beneath it as cut"}, "method": {"name": "r²SCAN on a slab", "program": "dft", "known_error": "In our r²SCAN tests on four faces of Fe and Ni, work functions were 0.25 to 1.0 eV too low, and Fe's mean surface energy matched measurement; other magnets' are untested."}, "notes": ["The slab was started in the crystal's magnetic order, and no other was tried at the face.", "The surface stress is rough: in our test on one face of a metal, it went from 0.8 to 1.9 N/m with the mesh and the thickness.", "The moments are sizes, for each element's outermost atoms, however deep those lie. Each is within a sphere whose radius is about 0.4 of its atom's shortest bond, so a change in that bond at the face changes the value by that alone.", "The cut isn't flat, but goes round some atoms.", "The cut breaks 32.7 Y–Y (3.50 to 3.74 Å) and 8.2 Y–Co (3.09 to 3.18 Å) bonds per nm², for the two new faces together.", "The slab is bare and stoichiometric. A learned potential (PET-OMat) chose its cut and starting positions, from which r²SCAN relaxed it. A reconstruction may have been missed, and no other thickness was tried.", "The remaining notes are on the crystal's structure and ground state.", "r²SCAN puts the magnetic metals Cr, Fe and Co too low in energy beside many of their compounds, so one that has been made can seem unstable, most of all where that element is among its competing phases.", "r²SCAN can give a metal moments that are too large, or that the real one lacks, and can choose the wrong order."], "caution": "The crystal's structure or ground state is in some doubt; see the notes after the results.", "values": {"surface_energy_J_per_m2": 0.97, "work_function_eV": 2.57, "tensile_surface_stress_averaged_over_directions_N_per_m": 1.1, "outer_atoms_move_out_from_slab_middle_A": {"Y": -0.33}, "moment_within_spheres_of_topmost_atoms_μB": {"Co": 1.26}, "their_moment_within_spheres_in_the_crystal_μB": {"Co": 1.31}}, "structure": {"cell": {"a": 9.495, "b": 12.102, "c": 4.039}, "sites": [["Y", "4g", 0.0685, 0.1387, 0], ["Y", "4g", 0.1302, 0.6149, 0], ["Y", "4g", 0.3088, 0.8777, 0], ["Co", "4g", 0.3483, 0.2779, 0], ["Co", "4g", 0.3911, 0.4619, 0]], "relaxed_in": "r²SCAN", "starting_structure": "a measured one from the Crystallography Open Database", "slab": {"atoms": 80, "thickness_A": 19.0, "surface_cell": {"a": 8.08, "b": 12.74, "gamma": 108.3}}}, "ground_state": {"method": "r²SCAN", "program": "dft", "energy_above_hull_meV_per_atom": 51, "magnetic_order": "ferrimagnetic", "kind_of_order_is_decided_in_this_method": false}, "notes_on_the_results": {"notes": ["The remaining notes are on the crystal's structure and ground state.", "The magnetic order is undecided, since the lowest states are too close to rank with confidence.", "In its magnetic order, a distortion shifts atoms by up to 0.04 Å, which is averaged out in the structure that is given."]}, "run_times": {"this_property": ["The learned potential PET-OMat, first guess at the structure, which DFT may not use (40 atoms): 12 s on 4 vCPUs (AMD EPYC).", "The learned potential PET-OMat, screening and relaxations of candidate slabs, 4 runs: from 10 s (at most 104 atoms) to 2.3 min (at most 96 atoms, 4 faces) on 16 vCPUs, summing to 4.9 min.", "r²SCAN relaxation in a fixed cell, 3 runs (spin-polarised, cell with vacuum): from 5.0 min (40 atoms, 20 k-points, 10 steps) to 12 min (80 atoms, 15 k-points, 8 steps) on 16 vCPUs (AMD EPYC), summing to 23 min.", "r²SCAN relaxation in a fixed cell (80 atoms, 15 k-points, spin-polarised, cell with vacuum, 8 steps): 53 min on 32 vCPUs (Intel Xeon).", "r²SCAN single point, 6 runs (spin-polarised): from 3.6 min (40 atoms, 245 k-points) to 16 min (80 atoms, 28 k-points, cell with vacuum) on 16 vCPUs, summing to 62 min.", "r²SCAN single point (80 atoms, 35 k-points, spin-polarised, cell with vacuum): 17 min on 32 vCPUs (Intel Xeon).", "Together these used 61 vCPU-hours.", "These runs were for 4 cuts of its faces together."]}}